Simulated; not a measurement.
{"formula": "VS2", "space_group": "R3m", "property": "magnetic ground state among collinear orders", "method": {"name": "r²SCAN+rVV10", "program": "dft", "known_error": "On insulators without a U in our tests, it told rightly whether a magnet has a net moment or is an antiferromagnet in 124 of 135, missed measured ordered moments by 0.4 μB on average, and gave an order to 9 of 22 that really have none. Its competing phases and elements may have used one too. Put on one zero, their energies agreed within 0.13 meV per atom in nine of ten, but about one magnetic run in fifty ended in another state."}, "notes": ["The moments are spins alone, and a site's is that within a sphere whose radius is about 0.4 of its atom's shortest bond.", "A label such as S1 counts that element's sites, in the structure's order."], "caution": "Some of these results are doubtful; see the notes after them.", "structure": {"cell": {"a": 3.175, "c": 18.193}, "sites": [["V", "3a", 0, 0, 0], ["S", "3a", 0, 0, 0.2521], ["S", "3a", 0, 0, 0.4148]], "relaxed_in": "r²SCAN+rVV10", "starting_structure": "a calculated one from the Alexandria database"}, "values": {"magnetic_order": "antiferromagnetic", "kind_of_order_is_decided_in_this_method": false, "net_moment_μB_per_formula_unit": 0.0, "site_moments_μB": {"V": [0.92, -0.92], "S1": [0.06, -0.06], "S2": [0.07, -0.07]}, "list_of_orders": [{"order": "the ground state's order (spins opposed in none of the V–V pairs at 3.18 Å, all at 6.33 Å and none at 6.35 Å)", "energy_meV_per_magnetic_atom": -0.6}, {"order": "spins opposed in none of the V–V pairs at 3.18 Å, half at 6.33 Å and none at 6.35 Å", "energy_meV_per_magnetic_atom": -0.4}, {"order": "parallel spins", "energy_meV_per_magnetic_atom": 0}, {"order": "spins opposed in 1/3 of the V–V pairs at 3.18 Å, 1/6 at 6.33 Å and 2/3 at 6.35 Å (0.3 to 0.9 μB on V)", "energy_meV_per_magnetic_atom": 37}]}, "ground_state": {"method": "r²SCAN+rVV10", "program": "dft", "energy_above_hull_meV_per_atom": 13}, "notes_on_the_results": {"notes": ["By their coarse meshes of k-points, the list's energies can be several meV off.", "The magnetic order is undecided, since the lowest states are too close to rank with confidence. One of them has a net moment of 1.0 μB per formula unit, and the values are for another. Spins are parallel out to 5.50 Å, and opposed in all of the V–V pairs at 6.34 Å and in none at 6.35 Å. The spins form alternating (001) layers, 6.1 Å apart.", "This is the lowest state found from 13 collinear starts. The list's distances and energies, per V, are from rougher runs with fewer k-points, on the structure relaxed from parallel spins. With the two compared states relaxed and with the full k-points, this state lies 0.7 meV per V below parallel spins. The list leaves out further states, from +96 up.", "Calculated moments can open a gap as narrow as this crystal's in one that is really a metal, as r²SCAN's do in TaSe₂, though a real gap may also be wider."]}}